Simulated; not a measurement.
{"formula": "V5Mn3", "space_group": "P4/mmm", "property": "magnetic moments under pressure", "method": {"name": "r²SCAN, from cells of slightly less and more volume with the shape and atoms relaxed, at 0 K", "program": "dft", "known_error": "In our tests of r²SCAN on three strongly magnetic metals, the net moment's fall with pressure was within 12% of the measured one in two of them, but three times too small in YFe₂, and in 29 crystals whose d ln m/d ln V was 1 or more, another meta-GGA found no magnetic order in half, and typically differed by a factor of two in the rest."}, "notes": ["r²SCAN can give V, Cr or Mn moments that are too large, or that the real metal lacks, and may then make it far too soft. In one test, on ten metals in which a third or more of the atoms were of those elements and had at least 1 μB, three bulk moduli were 24 to 43% below the measured ones, and the rest within 18%.", "The remaining notes are on the crystal's structure and ground state.", "r²SCAN can give a metal moments that are too large, or that the real one lacks, and can choose the wrong order.", "r²SCAN's large moments on V made several metals' volumes over 5% too large in our tests."], "caution": "Some of these results are doubtful; see the notes after them.", "structure": {"cell": {"a": 2.924, "c": 11.818}, "sites": [["V", "1a", 0, 0, 0], ["V", "2g", 0, 0, 0.2469], ["V", "2h", 0.5, 0.5, 0.378], ["Mn", "1b", 0, 0, 0.5], ["Mn", "2h", 0.5, 0.5, 0.1243]], "relaxed_in": "r²SCAN", "starting_structure": "a calculated one from the Open Quantum Materials Database"}, "values": {"log_moment_slope_with_log_volume": 6.23, "hydrostatic_bulk_modulus_GPa": 71.5}, "ground_state": {"method": "r²SCAN", "program": "dft", "energy_above_hull_meV_per_atom": 13, "magnetic_order": "ferrimagnetic"}, "notes_on_the_results": {"notes": ["With 2% less and more volume (steps of 0.02 in ln V), and the shape and atoms relaxed, in the same magnetic order, the pressure changes by +1.49 and −1.37 GPa, which is a bulk modulus of 71.5 GPa. Each 1% of volume changes a by 0.36% and c by 0.29%.", "The integral of the spin density's size, which is 1.62 μB per atom, changes by −13.54% when squeezed and by +11.38% when stretched, so d ln m/d ln V is 6.23. The net moment changes by −0.035 and +0.048 μB per formula unit.", "Its elastic constants give a hydrostatic bulk modulus of 75.5 GPa instead, so the modulus and any slopes are rough."]}, "run_times": {"this_property": ["r²SCAN relaxation in a fixed cell, 5 runs (8 atoms, 864 k-points, spin-polarised): from 10 s (1 step) to 29 s (4 steps) on 16 vCPUs (AMD EPYC), summing to 98 s."]}}